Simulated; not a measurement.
{"formula": "Ta4MoFe", "space_group": "P4/mmm", "property": "surface energy and work function", "of": {"face": "(1 0 0)", "terminations": ["Ta2Mo, with Ta2Fe at 1.59 Å beneath it as cut", "Ta2Fe, with Ta2Mo at 1.59 Å beneath it as cut"]}, "method": {"name": "r²SCAN on a slab", "program": "dft", "known_error": "In our r²SCAN tests on four faces of Fe and Ni, work functions were 0.25 to 1.0 eV too low, and Fe's mean surface energy matched measurement; other magnets' are untested."}, "notes": ["The slab was started in the crystal's magnetic order, and no other was tried at the face.", "The surface stress is rough: in our test on one face of a metal, it went from 0.8 to 1.9 N/m with the mesh and the thickness.", "The moments are sizes, for each element's outermost atoms, however deep those lie. Each is within a sphere whose radius is about 0.4 of its atom's shortest bond, so a change in that bond at the face changes the value by that alone.", "The cut breaks 25.9 Ta–Ta (2.87 to 3.18 Å), 12.9 Ta–Fe (2.70 Å), 12.9 Ta–Mo (2.75 Å) and 3.2 Mo–Mo (3.18 Å) bonds per nm², for the two new faces together.", "The slab's two sides differ, so its energy and stress are their means, and any pair of numbers is in the order of the terminations.", "The slab is bare and stoichiometric. A learned potential (PET-OMat) chose its cut and starting positions, from which r²SCAN relaxed it, with its middle held. A reconstruction may have been missed, and no other thickness was tried.", "The values leave out spin–orbit coupling.", "The remaining notes are on the crystal's structure and ground state.", "r²SCAN puts the magnetic metals Cr, Fe and Co too low in energy beside many of their compounds, so one that has been made can seem unstable, most of all where that element is among its competing phases.", "r²SCAN can give a metal moments that are too large, or that the real one lacks, and can choose the wrong order."], "values": {"mean_surface_energy_J_per_m2": 3.17, "work_function_eV": [3.91, 3.8], "mean_tensile_surface_stress_averaged_over_directions_N_per_m": 2.2, "outer_atoms_move_out_from_slab_middle_A": [{"Ta": -0.13, "Mo": -0.12}, {"Ta": -0.07, "Fe": -0.17}], "moment_within_spheres_of_topmost_atoms_μB": [{"Fe": 1.78}, {"Fe": 2.77}], "their_moment_within_spheres_in_the_crystal_μB": [{"Fe": 1.64}, {"Fe": 1.64}]}, "structure": {"cell": {"a": 3.176, "c": 9.739}, "sites": [["Ta", "2g", 0, 0, 0.347], ["Ta", "2h", 0.5, 0.5, 0.1638], ["Mo", "1a", 0, 0, 0], ["Fe", "1d", 0.5, 0.5, 0.5]], "relaxed_in": "r²SCAN", "starting_structure": "a calculated one from the Alexandria database", "slab": {"atoms": 48, "thickness_A": 12.7, "surface_cell": {"a": 3.18, "b": 19.48, "gamma": 90.0}}}, "ground_state": {"method": "r²SCAN", "program": "dft", "energy_above_hull_meV_per_atom": 17, "magnetic_order": "antiferromagnetic"}, "notes_on_the_results": {"notes": ["Another cut of this face gives 3.31 J/m²."]}, "run_times": {"this_property": ["The learned potential PET-OMat, first guess at the structure, which DFT may not use (12 atoms): 11 s on 4 vCPUs (AMD EPYC).", "The learned potential PET-OMat, screening and relaxations of candidate slabs, 4 runs (at most 96 atoms): from 24 s (1 face) to 2.9 min (14 faces) on 16 vCPUs, summing to 4.6 min.", "r²SCAN relaxation in a fixed cell, 4 runs (spin-polarised, cell with vacuum): from 23 s (12 atoms, 144 k-points, 5 steps) to 10 min (60 atoms, 24 k-points, 7 steps) on 16 vCPUs (Intel Xeon), summing to 24 min.", "r²SCAN relaxation in a fixed cell (24 atoms, 72 k-points, spin-polarised, cell with vacuum, 6 steps): 6 s on one H100 GPU.", "r²SCAN single point, 8 runs (spin-polarised): from 44 s (12 atoms, 1,296 k-points) to 6.8 min (60 atoms, 36 k-points, cell with vacuum) on 16 vCPUs, summing to 26 min.", "r²SCAN single point (24 atoms, 162 k-points, spin-polarised, cell with vacuum): 6 s on one H100 GPU.", "Together these used 15 vCPU-hours and 12 s of an H100.", "These runs were for 5 cuts of its faces together."]}}